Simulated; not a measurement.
{"formula": "RhSe6Cl3", "space_group": "R-3c", "property": "relaxed structure and formation energy", "method": {"name": "r²SCAN+rVV10", "program": "dft", "known_error": "On crystals of molecules or chains in our tests, it missed measured formation enthalpies by 0.07 eV per atom and volumes by 3% on average. Its competing phases and elements may have used any of our builds. Put on one zero, their energies agreed within 0.13 meV per atom in nine of ten, but about one magnetic run in fifty ended in another state."}, "notes": ["A learned potential took the relaxation's first steps, and DFT finished it. No distortion of lower symmetry was looked for, except any that an order of spins or orbitals brings, so the crystal may be unstable against one.", "The hull is built from a list of measured and predicted phases of these elements, in the same method. Most of those were relaxed by a learned potential and then loosely by DFT, which in a few left the potential's cell as it was.", "In our tests the cohesive energies of 22 transition metals missed by 0.4 eV per atom on average, and a compound carries its elements' errors in proportion.", "The formation energy is relative to fcc Rh, trigonal Se and Cl₂ molecules.", "Our list of phases has no other structure of this formula, so none was compared.", "In our tests on compounds of Rh, Ir, Pd, Pt or Au with oxygen or a halogen, the gap in r²SCAN+rVV10 was typically 30 to 50% narrower than HSE06's, which may itself be too wide."], "values": {"formation_energy_eV_per_atom": -0.408, "energy_above_hull_meV_per_atom": 0, "cohesive_energy_eV_per_atom": 3.0, "band_gap_eV": 2.06, "gap_is_direct": false, "least_direct_gap_eV": 2.17, "density_g_per_cm3": 4.83, "volume_Å3_per_atom": 23.46, "magnetic_order": "none", "dimensions_of_bonding": 1, "is_polar": false, "nearest_neighbours_Å": {"Rh–Se": 2.49, "Se–Cl": 2.64}, "neighbours": {"Rh": "6 Se at 2.49 Å [RhSe₆ octahedron, angles 88 to 95°]", "Se": "1 Rh at 2.49 Å, 2 Se at 2.51 Å and 1 Cl at 2.64 Å", "Cl": "2 Se at 2.64 Å (88° apart)"}, "lowest_mixture_of_other_formulas": [{"formula": "Rh2Se9Cl6", "space_group": "I4_1/a", "share_of_atoms": 0.85, "formation_energy_eV_per_atom": -0.478}, {"formula": "Se", "share_of_atoms": 0.15}], "energy_above_that_mixture_meV_per_atom": -1}, "structure": {"cell": {"a": 13.485, "c": 8.939}, "sites": [["Rh", "6a", 0, 0, 0.25], ["Se", "36f", 0.0781, 0.1709, 0.0846], ["Cl", "18e", 0.7345, 0, 0.25]], "relaxed_in": "r²SCAN+rVV10", "before_relaxation": {"source": "a guess, made by putting other elements into another crystal's structure, and relaxing or resizing it with learned potentials", "space_group": "R-3c", "cell": {"a": 14.002, "c": 9.009}, "sites": [["Rh", "6a", 0, 0, 0.25], ["Se", "36f", 0.0761, 0.1644, 0.0852], ["Cl", "18e", 0.7425, 0, 0.25]]}}, "notes_on_the_results": {"notes": ["The strongest bonds, judged by their lengths, form chains, and the shortest contact between those is Cl–Cl at 3.37 Å.", "No moments survive from a start with parallel spins.", "The band gap is indirect, from Γ to the zone-boundary point k = (0.5, 0.5, 0). The least direct gap lies at Γ. Here k is in the reciprocal axes of the conventional cell."]}, "run_times": {"relaxation_and_ground_state": ["The learned potential PET-MAD, first guess at the structure, which DFT may not use (20 atoms): 13 s on 4 vCPUs (AMD EPYC).", "r²SCAN+rVV10 single point (20 atoms, 3×3×3 k-mesh, spin-polarised): 41 s on 4 vCPUs (Intel Xeon).", "r²SCAN+rVV10 relaxation, 2 runs (20 atoms): 8 s (5×5×5 k-mesh, 2 steps) and 21 s (3×3×3 k-mesh, 8 steps) on 16 vCPUs.", "r²SCAN+rVV10 single point with band energies, 2 runs (20 atoms, 3×3×3 k-mesh): 15 s (bands at 37 k-points) and 17 s (bands at 26 k-points) on 16 vCPUs (Intel Xeon).", "Together these used 20 vCPU-minutes."]}}